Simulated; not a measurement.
{"property": "hyperfine couplings of a paramagnetic defect, as ESR and ENDOR would see them", "host": "zinc-blende GaAs", "formula": "GaAs", "defect": "Tc on a site of Ga", "symbol": "Tc_Ga", "charge": 1, "spin_S": "1/2", "method": "Every coupling is calculated by DFT, and not measured, in the plane-wave PAW program VASP 6.6.1 (a patched build), with the tensors as in Szász, Hornos, Marsman and Gali (Phys. Rev. B 88, 075202). Each is under its method's name: the screened hybrid HSE06; DD-PBE0, an unscreened hybrid with a share of 1/ε∞ = 0.086 of exact exchange (with ε∞ from r²SCAN in our DFT code); the meta-GGA r²SCAN; or the GGA PBEsol. With less exact exchange a trapped carrier tends to spread further. The cell has 216 sites, on r²SCAN's lattice from our DFT code, with one mean-value k-point, a cutoff of 400 eV and the PAW files As_GW, Ga_GW and Tc_sv_GW. The starting structure and the spin came from an earlier search over sites, shapes and spins, in r²SCAN and HSE06 in our DFT code. HSE06 relaxed it at that spin, aiming at forces under 0.05 eV/Å. Each method was then made self-consistent at that one structure and spin, from HSE06's orbitals. To show the one k-point's error, which is probably smaller in the hybrids, PBEsol was also run on a 2×2×2 Monkhorst–Pack mesh. The contact term includes VASP's perturbative term for the core's polarisation at Tc, which VASP finds with a GGA's potential in every method. It leaves out the frozen core's polarisation at As and Ga. No quadrupole coupling is given for Ga, as the field gradient there depends too much on the PAW file or on spin–orbit coupling. The calculation is scalar-relativistic, with no spin–orbit coupling, and so has no g shift and no orbital term. It has no vibrations either. Nuclear spins, moments and abundances are from EasySpin's table, after Stone (IAEA INDC(NDS)-0658 and 0650).", "lab_check": "For transition-metal guests' own nuclei, the method missed its check against 28 measured couplings: HSE06's median error in a coupling's size was 39%, with 8 within 30%. DD-PBE0's was 39%, r²SCAN's 51% and PBEsol's 48%. Even the 16 d³ and d⁵ ions of V to Fe, which have little orbital moment, were all too small in size in HSE06, by 30 to 57%. The 5 d⁷ and d⁸ ions of Co, Ni and Cu, whose orbital term is left out, were all too large, by 15 to 216%. For nuclei other than transition-metal guests' own, the method passed its check against 73 measured couplings of 45 centres: HSE06's median error in a coupling's size was 7%, with 65 within 30%. DD-PBE0's was 7%, r²SCAN's 10% and PBEsol's 19%. HSE06's median error in 16 measured quadrupole couplings' sizes was 8%, and 58 of 71 centres had the point group of their source's model. Signs weren't checked, and many of the measured values were read from abstracts or from others' tables. Another 8 measured centres have no finished calculation.", "known_error": "In tests in HSE06 on a few centres, the largest coupling of the atom with the most spin changed by up to 7% in a cell twice as large (5 centres, in SiC, AlN, Si₃N₄ and HfO₂), by up to 3% with a higher cutoff and finer grids (9 centres), and by under 1% when relaxed further (10). In the first two of those tests, weaker couplings changed by up to 11% and 6%. All of those were at the Γ point. For five more centres in smaller cells of InGaZnO₄, In₂O₃ and ZnO, three of them at a mean-value point, the higher cutoff and finer grids changed none by over 4%. In narrower gaps the spin reaches further, and the errors are larger: for Se⁺ in Si, in PBEsol, 512 sites on a mesh changed the nearest Si's coupling by about 20%, and a weaker one by over a factor of two. Each PAW file was tested on a few small radicals or free ions, against all-electron X2C in PySCF in the same functional, with the coupling's operator by our own code. Each isotope below has VASP's error in a for the worst test with s-like spin, and for the worst with pure p or d spin, whose a comes from polarisation alone, where there was such a test. Those errors are percentages of the all-electron HSE06 value, and a positive one lies on the side away from zero. With p or d spin, much of r²SCAN's and PBEsol's difference from HSE06 in a is this error in the core's treatment, so b and the atoms' spins compare the functionals more fairly. The field gradients weren't tested in that way. Quadrupole couplings of B, Zn, Ga, Ge and In may be somewhat off. Searching 47 defects again, with three times the random moves, found a state that was over 0.1 eV lower at 5 of their 154 stable charges (3%), all in oxides.", "definitions": "Couplings are for H = S·A·I, with the state's whole spin S, and include the sign of the isotope's magnetic moment. The isotropic part a is the contact term. The axial part b is half of the dipolar principal value of largest size, so an axial tensor has a + 2b along its axis and a − b across it. At g = 2, 28.0 MHz splits a line by 1 mT. Vzz is the electric field gradient's principal value of largest size, and η is |Vxx − Vyy|/|Vzz|. In the methods other than HSE06, b and Vzz are from the principal values whose axes lie nearest to HSE06's. An atom's spin is the net spin, in electrons, of all the space that is nearer to it than to any other atom, so a vacancy's is shared among its neighbours. The parts by angular momentum are those within its PAW sphere, which misses much of a diffuse orbital and can take in some of a neighbour's. Places are in Å from the defect's middle. They and the axes are in the Cartesian frame of the primitive cell below. A small v is a vacancy.", "notes": ["In PBEsol and PBEsol on the mesh a level is partly filled, or a filled one lies above an empty one, so there the state isn't a gapped ground state at this spin.", "Spin lies in the d shell of Tc. Except in high-spin d⁵ and octahedral d³, the missing orbital term can change its couplings by up to a factor of three, or even their sign."], "structure_in_HSE06": {"in_words": "One Tc lies on a 4-fold site of Ga, with 4 As at 2.40 Å.", "atoms_as_element_x_y_z_spin": ["Tc 0.00 0.00 0.00 0.91", "As 1.38 1.40 1.38 -0.02", "As -1.38 1.38 -1.39 -0.02", "As 1.38 -1.37 -1.41 -0.02", "As -1.40 -1.38 1.39 -0.02"]}, "spin_on_all_atoms_by_element": {"HSE06": {"As": -0.04, "Ga": 0.13, "Tc": 0.91}, "DD-PBE0": {"As": 0.08, "Ga": 0.16, "Tc": 0.76}, "r²SCAN": {"As": 0.04, "Ga": 0.16, "Tc": 0.8}, "PBEsol": {"As": 0.23, "Ga": 0.18, "Tc": 0.58}, "PBEsol on the mesh": {"As": 0.23, "Ga": 0.18, "Tc": 0.58}}, "isotopes": {"⁹⁹Tc": {"I": "9/2", "γ/2π_MHz/T": 9.629, "Q_barn": -0.129, "natural_abundance_percent": 0.0, "tests_on_radicals": {"with pure d spin": {"all_electron_a_in_HSE06_MHz": -621, "VASP's_error_percent": {"HSE06": 1, "r²SCAN": 2, "PBEsol": 0}}}}, "⁶⁹Ga": {"I": "3/2", "γ/2π_MHz/T": 10.248, "Q_barn": 0.171, "natural_abundance_percent": 60.108, "tests_on_radicals": {"with s-like spin": {"all_electron_a_in_HSE06_MHz": 1783, "VASP's_error_percent": {"HSE06": 1, "r²SCAN": -4, "PBEsol": 1}}, "with pure p spin": {"all_electron_a_in_HSE06_MHz": -310, "VASP's_error_percent": {"HSE06": 6, "r²SCAN": 39, "PBEsol": 2}}, "VASP's_error_in_b_in_HSE06_percent": 3}}, "⁷⁵As": {"I": "3/2", "γ/2π_MHz/T": 7.315, "Q_barn": 0.314, "natural_abundance_percent": 100.0, "tests_on_radicals": {"with s-like spin": {"all_electron_a_in_HSE06_MHz": 1127, "VASP's_error_percent": {"HSE06": 2, "r²SCAN": -3, "PBEsol": 3}}, "with pure p spin": {"all_electron_a_in_HSE06_MHz": -25.0, "VASP's_error_percent": {"HSE06": 43, "r²SCAN": 218, "PBEsol": -30}}, "VASP's_error_in_b_in_HSE06_percent": 1}}}, "about_the_shells": "No symmetry was imposed on the runs. The approximate point group has those of the crystal's operations that keep the nearby atoms within 0.07 Å (0.2 Å in a flexible network, if its bonds match), and the main spins and their couplings within 15%, in HSE06 or on a mesh if one was run. Spins and tensors are averaged over it, since the supercell and its k-point often have less symmetry than the defect. Where they split like nuclei by more than that, the group found is too low. A shell is the nuclei of one element that lie about as far from the defect's middle and whose principal values match within about 5% of the largest, by symmetry or by chance. Its values are their mean, and its place, neighbours and axis are those of one of them. Only the defect's own atoms, those with the most spin and the most strongly coupled are given, and none that lies nearly as close to the defect's image in the next cell. The values are for one frozen structure, whose spin can be gathered on fewer atoms than ESR finds. A real centre that hops or tunnels between like distortions shows their average, and one on another of the host's sites may differ.", "approximate_point_group": "D2d", "shells": [{"nucleus": "⁹⁹Tc", "count": 1, "role": "the defect's own and the one with the most spin in HSE06", "place_Å": "0.00 0.00 0.00", "neighbours": "4 As at 2.40 Å", "spin_on_each_atom": {"HSE06": 0.91, "DD-PBE0": 0.759, "r²SCAN": 0.802, "PBEsol": 0.584, "PBEsol on the mesh": 0.584}, "spin_in_its_sphere_in_HSE06": {"s": 0.006, "p": -0.002, "d": 0.772}, "isotropic_a_MHz": {"HSE06": -190, "DD-PBE0": -146, "r²SCAN": -145, "PBEsol": -83.4, "PBEsol on the mesh": -84.1}, "core's_part_of_a_in_HSE06_MHz": -70.6, "axial_b_MHz": {"HSE06": 99.3, "DD-PBE0": 87.9, "r²SCAN": 77.3}, "principal_values_in_HSE06_MHz": [-290, -290, 8.12], "axis_of_b_in_HSE06": "0.00 0.00 1.00", "quadrupole_coupling_eQVzz/h_MHz": {"HSE06": -37.0, "DD-PBE0": -32.5, "r²SCAN": -31.2, "PBEsol": -16.1, "PBEsol on the mesh": -16.4}, "η_in_HSE06": 0.0}, {"nucleus": "⁶⁹Ga", "count": 4, "place_Å": "2.83 -2.83 0.02", "from_the_nearest_atom_with_the_most_spin_Å": 4.01, "neighbours": "4 As at 2.44 to 2.51 Å", "spin_on_each_atom": {"HSE06": 0.022, "DD-PBE0": 0.024, "r²SCAN": 0.025, "PBEsol": 0.019, "PBEsol on the mesh": 0.019}, "spin_in_its_sphere_in_HSE06": {"s": 0.005, "p": 0.017}, "isotropic_a_MHz": {"HSE06": 69.4, "DD-PBE0": 70.5, "r²SCAN": 71.9, "PBEsol": 55.1, "PBEsol on the mesh": 55.5}, "axial_b_MHz": {"HSE06": 7.23, "DD-PBE0": 7.8, "r²SCAN": 8.36, "PBEsol": 5.78, "PBEsol on the mesh": 5.82}, "principal_values_in_HSE06_MHz": [83.8, 62.2, 62.1], "axis_of_b_in_HSE06": "0.59 -0.59 0.55"}, {"nucleus": "⁷⁵As", "count": 4, "place_Å": "1.38 -1.37 -1.41", "from_the_nearest_atom_with_the_most_spin_Å": 2.4, "neighbours": "1 Tc at 2.40 Å and 3 Ga at 2.49 to 2.51 Å", "spin_on_each_atom": {"HSE06": -0.018, "DD-PBE0": -0.002, "r²SCAN": -0.01, "PBEsol": 0.008, "PBEsol on the mesh": 0.008}, "spin_in_its_sphere_in_HSE06": {"s": -0.002, "p": -0.019, "d": 0.004}, "isotropic_a_MHz": {"HSE06": -35.7, "DD-PBE0": -25.8, "r²SCAN": -23.2, "PBEsol": -18.7, "PBEsol on the mesh": -18.7}, "axial_b_MHz": {"HSE06": -10.9, "DD-PBE0": -8.15, "r²SCAN": -8.73, "PBEsol": -6.17, "PBEsol on the mesh": -6.15}, "principal_values_in_HSE06_MHz": [-57.5, -27.7, -21.9], "axis_of_b_in_HSE06": "-0.56 0.56 0.60", "quadrupole_coupling_eQVzz/h_MHz": {"HSE06": -16.8, "DD-PBE0": -23.8, "r²SCAN": -21.1, "PBEsol": -32.0, "PBEsol on the mesh": -32.0}, "η_in_HSE06": 0.33}, {"nucleus": "⁶⁹Ga", "count": 8, "place_Å": "2.84 0.04 -2.86", "from_the_nearest_atom_with_the_most_spin_Å": 4.02, "neighbours": "4 As at 2.45 to 2.49 Å", "spin_on_each_atom": {"HSE06": 0.004, "DD-PBE0": 0.004, "r²SCAN": 0.004, "PBEsol": 0.007, "PBEsol on the mesh": 0.006}, "spin_in_its_sphere_in_HSE06": {"s": 0.001, "p": 0.003}, "isotropic_a_MHz": {"HSE06": 12.0, "DD-PBE0": 9.94, "r²SCAN": 7.41, "PBEsol": 15.7, "PBEsol on the mesh": 15.6}, "axial_b_MHz": {"HSE06": 1.21, "DD-PBE0": 1.46, "r²SCAN": 1.53, "PBEsol": 2.06, "PBEsol on the mesh": 2.04}, "principal_values_in_HSE06_MHz": [14.4, 11.0, 10.5], "axis_of_b_in_HSE06": "0.74 0.47 -0.48"}, {"nucleus": "⁷⁵As", "count": 4, "place_Å": "1.41 -1.41 4.25", "from_the_nearest_atom_with_the_most_spin_Å": 4.7, "neighbours": "4 Ga at 2.45 to 2.46 Å", "spin_on_each_atom": {"HSE06": 0.002, "DD-PBE0": 0.005, "r²SCAN": 0.004, "PBEsol": 0.007, "PBEsol on the mesh": 0.007}, "spin_in_its_sphere_in_HSE06": {"p": 0.001}, "isotropic_a_MHz": {"HSE06": 7.49, "DD-PBE0": 7.77, "r²SCAN": 8.14, "PBEsol": 6.04, "PBEsol on the mesh": 6.06}, "axial_b_MHz": {"HSE06": 1.25, "DD-PBE0": 2.2, "r²SCAN": 1.96, "PBEsol": 2.54, "PBEsol on the mesh": 2.56}, "principal_values_in_HSE06_MHz": [9.99, 6.38, 6.12], "axis_of_b_in_HSE06": "0.14 -0.14 0.98", "quadrupole_coupling_eQVzz/h_MHz": {"HSE06": 3.1, "DD-PBE0": 4.72, "r²SCAN": 4.1, "PBEsol": 5.19, "PBEsol on the mesh": 5.28}, "η_in_HSE06": 0.77}, {"nucleus": "⁷⁵As", "count": 4, "place_Å": "4.23 -4.23 -1.43", "from_the_nearest_atom_with_the_most_spin_Å": 6.15, "neighbours": "4 Ga at 2.45 to 2.47 Å", "spin_on_each_atom": {"HSE06": 0.004, "DD-PBE0": 0.006, "r²SCAN": 0.006, "PBEsol": 0.006, "PBEsol on the mesh": 0.006}, "spin_in_its_sphere_in_HSE06": {"p": 0.002}, "isotropic_a_MHz": {"HSE06": 4.32, "DD-PBE0": 4.65, "r²SCAN": 5.71, "PBEsol": 4.09, "PBEsol on the mesh": 4.18}, "axial_b_MHz": {"HSE06": 1.31, "DD-PBE0": 2.14, "r²SCAN": 2.18, "PBEsol": 2.13, "PBEsol on the mesh": 2.14}, "principal_values_in_HSE06_MHz": [6.94, 3.2, 2.82], "axis_of_b_in_HSE06": "0.70 -0.70 -0.17", "quadrupole_coupling_eQVzz/h_MHz": {"HSE06": 18.0, "DD-PBE0": 17.5, "r²SCAN": 17.5, "PBEsol": 15.2, "PBEsol on the mesh": 15.2}, "η_in_HSE06": 0.1}, {"nucleus": "⁶⁹Ga", "count": 4, "place_Å": "2.83 -2.83 5.67", "from_the_nearest_atom_with_the_most_spin_Å": 6.94, "neighbours": "4 As at 2.45 to 2.46 Å", "spin_on_each_atom": {"HSE06": 0.001, "DD-PBE0": 0.002, "r²SCAN": 0.002, "PBEsol": 0.002, "PBEsol on the mesh": 0.002}, "spin_in_its_sphere_in_HSE06": {"p": 0.001}, "isotropic_a_MHz": {"HSE06": 5.3, "DD-PBE0": 5.78, "r²SCAN": 5.39, "PBEsol": 3.92, "PBEsol on the mesh": 3.87}, "axial_b_MHz": {"HSE06": 0.37, "DD-PBE0": 0.62, "r²SCAN": 0.56, "PBEsol": 0.61, "PBEsol on the mesh": 0.62}, "principal_values_in_HSE06_MHz": [6.04, 4.98, 4.89], "axis_of_b_in_HSE06": "0.55 -0.55 0.63"}, {"nucleus": "⁶⁹Ga", "count": 4, "place_Å": "5.66 -5.65 0.00", "from_the_nearest_atom_with_the_most_spin_Å": 8.0, "neighbours": "4 As at 2.45 to 2.47 Å", "spin_on_each_atom": {"HSE06": 0.002, "DD-PBE0": 0.002, "r²SCAN": 0.002, "PBEsol": 0.003, "PBEsol on the mesh": 0.003}, "spin_in_its_sphere_in_HSE06": {"p": 0.001}, "isotropic_a_MHz": {"HSE06": 3.55, "DD-PBE0": 3.83, "r²SCAN": 4.09, "PBEsol": 2.6, "PBEsol on the mesh": 2.7}, "axial_b_MHz": {"HSE06": 0.48, "DD-PBE0": 0.72, "r²SCAN": 0.75, "PBEsol": 0.73, "PBEsol on the mesh": 0.73}, "principal_values_in_HSE06_MHz": [4.51, 3.09, 3.05], "axis_of_b_in_HSE06": "0.55 -0.55 0.63"}], "agreement_between_methods": {"about": "Each is against HSE06. The overlap is 1 − Σ|s − s′|/Σ(|s| + |s′|) over all atoms, and is 1 where their spins are the same. The counts and the mean are over the shells above that have a principal value of 5 MHz or more in HSE06, and the mean is of the changes' sizes, in the principal value whose axis lies nearest to that of HSE06's largest.", "DD-PBE0": {"overlap_of_the_atoms'_spins": 0.86, "shells_with_the_same_sign_of_a": "7 of 7", "same_strongest_shell": true, "mean_change_in_the_largest_principal_value_percent": 18}, "r²SCAN": {"overlap_of_the_atoms'_spins": 0.91, "shells_with_the_same_sign_of_a": "7 of 7", "same_strongest_shell": true, "mean_change_in_the_largest_principal_value_percent": 23}, "PBEsol": {"overlap_of_the_atoms'_spins": 0.69, "shells_with_the_same_sign_of_a": "7 of 7", "same_strongest_shell": true, "mean_change_in_the_largest_principal_value_percent": 29}}, "host_crystal": {"space_group": "F-43m", "primitive_cell_Å": ["2.8340 -2.8341 0.0000", "-2.8340 0.0000 -2.8340", "2.8340 2.8341 0.0000"], "supercell_matrix": [[3, 6, 3], [3, 0, 3], [3, 0, -3]], "nearest_image_Å": 17}, "run_times": ["a rough start in PBEsol or PBEsol+U, an HSE06 relaxation, and the couplings in HSE06 and then in the three other methods, and in PBEsol on a mesh, in VASP (216 atoms): 52,237 s on 32 vCPUs (AMD EPYC)."]}